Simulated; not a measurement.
{"series": "Fluorite oxides with 2 Al on cation sites and 1 anion vacancy, in a cell of 32 formula units, stress-free", "what_changes": "the host", "about": "These values are gathered from the members' own records, and the series may have further members that aren't given here. A pair of members is compared in the methods that have both. The methods disagree on it if two put it in opposite orders, each by more than any stated margin, and it's otherwise too close to tell if one is within that margin. Signs are counted likewise. A percentage is null where the mean size is within the margin. Agreement between methods doesn't show that they're right.", "quantities": [{"quantity": "the monoclinic (P2₁/c) phase's energy over the polar phase's, in meV per formula unit", "methods_and_checks": ["DFT, from structures that the learned potential PET-MAD proposed. Each semilocal functional has its own relaxations, and any other method is a single point on those of r²SCAN+rVV10. The nearest checks against measurements follow, for r²SCAN+rVV10. The tetragonal phase's energy over the monoclinic's at 0 K, against the heats of that change in hot HfO2 and ZrO2: 28% too high on 2 values (mark 30%); the change is 98% off. This missed our marks. Whether the dopants with which one lab found a high remanent polarisation (Y, La, Sr, Ba, Nd, Sm and Er) favour polar over monoclinic HfO2, at 6.25%, more than those with a low one (Al, Ga, In, Mg, Co and Ni): 42 of 42 pairs go the right way. This met our marks. The order within either group wasn't tested. Which way HfO2's phases move with more Y, Sr, Ba, Mg or Ce, against experiment: 5 of 6 go the right way. This met our marks. The wrong one is Mg's."], "members": [{"member": "Hf0.5Zr0.5O2", "r²SCAN+rVV10": -33.3, "r²SCAN": -50.0, "PBEsol": -50.6, "LDA": -37.4, "HSE06": -62.3}, {"member": "HfO2", "r²SCAN+rVV10": -42.1, "r²SCAN": -59.0, "PBEsol": -57.5, "LDA": -46.0, "HSE06": -68.0}, {"member": "ZrO2", "r²SCAN+rVV10": -27.0, "r²SCAN": -43.3, "PBEsol": -45.3, "LDA": -30.7, "HSE06": -58.2}, {"member": "Hf0.75Zr0.25O2", "r²SCAN+rVV10": -38.8, "r²SCAN": -55.4, "PBEsol": -54.7, "LDA": -42.7, "HSE06": -65.9}, {"member": "Hf0.25Zr0.75O2", "r²SCAN+rVV10": -30.7, "r²SCAN": -47.1, "PBEsol": -48.5, "LDA": -34.4, "HSE06": -61.1}], "agreement": {"margin": 2.0, "all methods": {"on_each_member's_sign": {"agree": 5, "disagree": 0}, "on_each_pair's_order": {"agree": 9, "disagree": 0, "too_close_to_tell": 1}}, "r²SCAN against r²SCAN+rVV10": {"on_each_member's_sign": {"agree": 5, "disagree": 0}, "on_each_pair's_order": {"agree": 10, "disagree": 0}, "mean_difference": -16.6, "mean_absolute_difference_as_percent_of_the_mean_size": 48.2, "mean_absolute_difference_in_changes_between_members_as_percent_of_their_mean_size": 3.9}, "PBEsol against r²SCAN+rVV10": {"on_each_member's_sign": {"agree": 5, "disagree": 0}, "on_each_pair's_order": {"agree": 10, "disagree": 0}, "mean_difference": -16.9, "mean_absolute_difference_as_percent_of_the_mean_size": 49.3, "mean_absolute_difference_in_changes_between_members_as_percent_of_their_mean_size": 20.1}, "LDA against r²SCAN+rVV10": {"on_each_member's_sign": {"agree": 5, "disagree": 0}, "on_each_pair's_order": {"agree": 10, "disagree": 0}, "mean_difference": -3.86, "mean_absolute_difference_as_percent_of_the_mean_size": 11.2, "mean_absolute_difference_in_changes_between_members_as_percent_of_their_mean_size": 2.6}, "HSE06 against r²SCAN+rVV10": {"on_each_member's_sign": {"agree": 5, "disagree": 0}, "on_each_pair's_order": {"agree": 9, "disagree": 0, "too_close_to_tell": 1}, "mean_difference": -28.7, "mean_absolute_difference_as_percent_of_the_mean_size": 83.5, "mean_absolute_difference_in_changes_between_members_as_percent_of_their_mean_size": 36.3}}}, {"quantity": "the tetragonal (P4₂/nmc) phase's energy over the polar phase's, in meV per formula unit", "methods_and_checks": ["DFT, from structures that the learned potential PET-MAD proposed. Each semilocal functional has its own relaxations, and any other method is a single point on those of r²SCAN+rVV10. The nearest checks against measurements follow, for r²SCAN+rVV10. The tetragonal phase's energy over the monoclinic's at 0 K, against the heats of that change in hot HfO2 and ZrO2: 28% too high on 2 values (mark 30%); the change is 98% off. This missed our marks. Whether the dopants with which one lab found a high remanent polarisation (Y, La, Sr, Ba, Nd, Sm and Er) favour polar over monoclinic HfO2, at 6.25%, more than those with a low one (Al, Ga, In, Mg, Co and Ni): 42 of 42 pairs go the right way. This met our marks. The order within either group wasn't tested. Which way HfO2's phases move with more Y, Sr, Ba, Mg or Ce, against experiment: 5 of 6 go the right way. This met our marks. The wrong one is Mg's."], "members": [{"member": "Hf0.5Zr0.5O2", "note": "Its own record lists a doubt. Of the Hf and Zr that could have eight bonds in the tetragonal cell, fewer keep them in r²SCAN (50%) than in r²SCAN+rVV10 (80%). So that cell has distorted there, and part of the difference between the functionals is one of structure.", "r²SCAN+rVV10": 13.8, "PBEsol": 15.1, "LDA": 5.5, "HSE06": 16.6}, {"member": "HfO2", "note": "Its own record lists a doubt. The cell that is listed as tetragonal is so only on average. It has distorted with the cell's own period, and only 46% of the Hf and Zr that could have eight bonds keep them. An undistorted tetragonal phase would lie higher.", "r²SCAN+rVV10": 19.6, "r²SCAN": 18.9, "PBEsol": 20.1, "LDA": 17.4, "HSE06": 15.7}, {"member": "ZrO2", "r²SCAN+rVV10": -1.9, "r²SCAN": 1.7, "PBEsol": 0.0, "LDA": -14.0, "HSE06": 3.8}, {"member": "Hf0.75Zr0.25O2", "note": "Its own record lists a doubt. The cell that is listed as tetragonal is so only on average. It has distorted with the cell's own period, and only 69% of the Hf and Zr that could have eight bonds keep them. An undistorted tetragonal phase would lie higher.", "r²SCAN+rVV10": 23.3, "r²SCAN": 23.7, "PBEsol": 23.8, "LDA": 18.4, "HSE06": 21.0}, {"member": "Hf0.25Zr0.75O2", "note": "A cell that was begun as the Pbcn phase ended nearest to the tetragonal one, 2.4 meV per formula unit lower in r²SCAN+rVV10, and isn't counted.", "r²SCAN+rVV10": 5.1, "r²SCAN": 7.9, "PBEsol": 6.9, "LDA": -5.1, "HSE06": 9.7}]}, {"quantity": "the polar phase's gap, in eV", "methods_and_checks": ["DFT, from structures that the learned potential PET-MAD proposed. Each semilocal functional has its own relaxations, and any other method is a single point on those of r²SCAN+rVV10. The gap counts a defect's level. The nearest checks against measurements follow. The HSE06 gap, against a film of Hf0.5Zr0.5O2: 6% too high on 1 value (mark 10%). This met our marks."], "members": [{"member": "Hf0.5Zr0.5O2", "r²SCAN+rVV10": 4.05, "r²SCAN": 4.07, "PBEsol": 3.6, "LDA": 3.61, "HSE06": 5.17}, {"member": "HfO2", "r²SCAN+rVV10": 4.26, "r²SCAN": 4.3, "PBEsol": 3.78, "LDA": 3.76, "HSE06": 5.4}, {"member": "ZrO2", "r²SCAN+rVV10": 4.04, "r²SCAN": 4.06, "PBEsol": 3.59, "LDA": 3.6, "HSE06": 5.16}, {"member": "Hf0.75Zr0.25O2", "r²SCAN+rVV10": 4.13, "r²SCAN": 4.16, "PBEsol": 3.67, "LDA": 3.66, "HSE06": 5.25}, {"member": "Hf0.25Zr0.75O2", "r²SCAN+rVV10": 4.05, "r²SCAN": 4.07, "PBEsol": 3.59, "LDA": 3.61, "HSE06": 5.17}], "agreement": {"margin": 0.03, "all methods": {"on_each_member's_sign": {"agree": 5, "disagree": 0}, "on_each_pair's_order": {"agree": 7, "disagree": 0, "too_close_to_tell": 3}}, "r²SCAN against r²SCAN+rVV10": {"on_each_member's_sign": {"agree": 5, "disagree": 0}, "on_each_pair's_order": {"agree": 7, "disagree": 0, "too_close_to_tell": 3}, "mean_difference": 0.026, "mean_absolute_difference_as_percent_of_the_mean_size": 0.6, "mean_absolute_difference_in_changes_between_members_as_percent_of_their_mean_size": 9.6}, "PBEsol against r²SCAN+rVV10": {"on_each_member's_sign": {"agree": 5, "disagree": 0}, "on_each_pair's_order": {"agree": 7, "disagree": 0, "too_close_to_tell": 3}, "mean_difference": -0.46, "mean_absolute_difference_as_percent_of_the_mean_size": 11.2, "mean_absolute_difference_in_changes_between_members_as_percent_of_their_mean_size": 13.5}, "LDA against r²SCAN+rVV10": {"on_each_member's_sign": {"agree": 5, "disagree": 0}, "on_each_pair's_order": {"agree": 7, "disagree": 0, "too_close_to_tell": 3}, "mean_difference": -0.458, "mean_absolute_difference_as_percent_of_the_mean_size": 11.2, "mean_absolute_difference_in_changes_between_members_as_percent_of_their_mean_size": 28.8}, "HSE06 against r²SCAN+rVV10": {"on_each_member's_sign": {"agree": 5, "disagree": 0}, "on_each_pair's_order": {"agree": 7, "disagree": 0, "too_close_to_tell": 3}, "mean_difference": 1.12, "mean_absolute_difference_as_percent_of_the_mean_size": 27.4, "mean_absolute_difference_in_changes_between_members_as_percent_of_their_mean_size": 7.7}}}, {"quantity": "the barrier to uniform reversal by the tetragonal structure, in meV per formula unit", "methods_and_checks": ["DFT, from structures that the learned potential PET-MAD proposed. Each semilocal functional has its own relaxations, and any other method is a single point on those of r²SCAN+rVV10. A barrier is its top over the starting state, so it leaves out the larger climb from any lower structure on the way. Barriers have no measured values. The nearest checks against measurements follow, for r²SCAN+rVV10. The steepest slope of a uniform reversal's energy against its polarisation, on the route where it's least, against the coercive fields along c of (111) HfO2 films with Ce, Y or Zr: 7.7 times as large on 5 values (mark 50%). This missed our marks. Films switch by nuclei and moving walls."], "members": [{"member": "Hf0.5Zr0.5O2", "r²SCAN+rVV10": 49.2, "r²SCAN": 45.8, "PBEsol": 45.9, "LDA": 48.1, "HSE06": 44.7}, {"member": "HfO2", "r²SCAN+rVV10": 60.1, "r²SCAN": 55.8, "PBEsol": 56.1, "LDA": 60.0, "HSE06": 54.4}, {"member": "ZrO2", "note": "No value, as the reversed state relaxed to a structure nearer to the tetragonal phase."}, {"member": "Hf0.75Zr0.25O2", "r²SCAN+rVV10": 54.7, "r²SCAN": 51.2, "PBEsol": 51.3, "LDA": 54.7, "HSE06": 49.7}, {"member": "Hf0.25Zr0.75O2", "note": "Its own record lists a doubt. In r²SCAN, the reversed state of the route by the tetragonal structure relaxed to a structure nearer to the tetragonal phase. In LDA, the reversed state of the route by the tetragonal structure relaxed to a structure nearer to the tetragonal phase.", "r²SCAN+rVV10": 38.6, "PBEsol": 37.9, "HSE06": 35.0}], "agreement": {"margin": 2.0, "all methods": {"on_each_member's_sign": {"agree": 4, "disagree": 0}, "on_each_pair's_order": {"agree": 6, "disagree": 0}}, "PBEsol against r²SCAN+rVV10": {"on_each_member's_sign": {"agree": 4, "disagree": 0}, "on_each_pair's_order": {"agree": 6, "disagree": 0}, "mean_difference": -2.85, "mean_absolute_difference_as_percent_of_the_mean_size": 5.6, "mean_absolute_difference_in_changes_between_members_as_percent_of_their_mean_size": 14.3}, "HSE06 against r²SCAN+rVV10": {"on_each_member's_sign": {"agree": 4, "disagree": 0}, "on_each_pair's_order": {"agree": 6, "disagree": 0}, "mean_difference": -4.7, "mean_absolute_difference_as_percent_of_the_mean_size": 9.3, "mean_absolute_difference_in_changes_between_members_as_percent_of_their_mean_size": 9.7}, "r²SCAN against r²SCAN+rVV10": {"on_each_member's_sign": {"agree": 3, "disagree": 0}, "on_each_pair's_order": {"agree": 3, "disagree": 0}, "mean_difference": -3.73, "mean_absolute_difference_as_percent_of_the_mean_size": 6.8, "mean_absolute_difference_in_changes_between_members_as_percent_of_their_mean_size": 8.3}, "LDA against r²SCAN+rVV10": {"on_each_member's_sign": {"agree": 3, "disagree": 0}, "on_each_pair's_order": {"agree": 3, "disagree": 0}, "mean_difference": -0.4, "mean_absolute_difference_as_percent_of_the_mean_size": 0.7, "mean_absolute_difference_in_changes_between_members_as_percent_of_their_mean_size": 10.1}}}, {"quantity": "the barrier to uniform reversal across the cation planes, in meV per formula unit", "methods_and_checks": ["DFT, from structures that the learned potential PET-MAD proposed. Each semilocal functional has its own relaxations, and any other method is a single point on those of r²SCAN+rVV10. A barrier is its top over the starting state, so it leaves out the larger climb from any lower structure on the way. Barriers have no measured values. The nearest checks against measurements follow, for r²SCAN+rVV10. The steepest slope of a uniform reversal's energy against its polarisation, on the route where it's least, against the coercive fields along c of (111) HfO2 films with Ce, Y or Zr: 7.7 times as large on 5 values (mark 50%). This missed our marks. Films switch by nuclei and moving walls."], "members": [{"member": "Hf0.5Zr0.5O2", "r²SCAN+rVV10": 141.4, "r²SCAN": 154.7, "PBEsol": 140.3, "LDA": 136.0, "HSE06": 170.8}, {"member": "HfO2", "r²SCAN+rVV10": 154.6, "r²SCAN": 168.6, "PBEsol": 153.2, "LDA": 147.7, "HSE06": 183.7}, {"member": "ZrO2", "r²SCAN+rVV10": 126.6, "r²SCAN": 139.7, "PBEsol": 126.5, "LDA": 122.1, "HSE06": 158.0}, {"member": "Hf0.75Zr0.25O2", "r²SCAN+rVV10": 147.5, "r²SCAN": 161.4, "PBEsol": 146.7, "LDA": 141.4, "HSE06": 177.2}, {"member": "Hf0.25Zr0.75O2", "r²SCAN+rVV10": 133.0, "r²SCAN": 146.3, "PBEsol": 132.6, "LDA": 128.3, "HSE06": 163.8}], "agreement": {"margin": 2.0, "all methods": {"on_each_member's_sign": {"agree": 5, "disagree": 0}, "on_each_pair's_order": {"agree": 10, "disagree": 0}}, "r²SCAN against r²SCAN+rVV10": {"on_each_member's_sign": {"agree": 5, "disagree": 0}, "on_each_pair's_order": {"agree": 10, "disagree": 0}, "mean_difference": 13.5, "mean_absolute_difference_as_percent_of_the_mean_size": 9.6, "mean_absolute_difference_in_changes_between_members_as_percent_of_their_mean_size": 3.4}, "PBEsol against r²SCAN+rVV10": {"on_each_member's_sign": {"agree": 5, "disagree": 0}, "on_each_pair's_order": {"agree": 10, "disagree": 0}, "mean_difference": -0.76, "mean_absolute_difference_as_percent_of_the_mean_size": 0.5, "mean_absolute_difference_in_changes_between_members_as_percent_of_their_mean_size": 4.7}, "LDA against r²SCAN+rVV10": {"on_each_member's_sign": {"agree": 5, "disagree": 0}, "on_each_pair's_order": {"agree": 10, "disagree": 0}, "mean_difference": -5.52, "mean_absolute_difference_as_percent_of_the_mean_size": 3.9, "mean_absolute_difference_in_changes_between_members_as_percent_of_their_mean_size": 8.8}, "HSE06 against r²SCAN+rVV10": {"on_each_member's_sign": {"agree": 5, "disagree": 0}, "on_each_pair's_order": {"agree": 10, "disagree": 0}, "mean_difference": 30.1, "mean_absolute_difference_as_percent_of_the_mean_size": 21.4, "mean_absolute_difference_in_changes_between_members_as_percent_of_their_mean_size": 8.5}}}, {"quantity": "the barrier on the lowest free path found, in meV per formula unit", "methods_and_checks": ["DFT, from structures that the learned potential PET-MAD proposed. Each semilocal functional has its own relaxations, and any other method is a single point on those of r²SCAN+rVV10. A barrier is its top over the starting state, so it leaves out the larger climb from any lower structure on the way. On a free path the rows of atoms needn't reverse in step, so its barrier depends on the cell's size. The main method is r²SCAN+rVV10. The other methods have only the saddle that is highest in the main one. Barriers have no measured values. The nearest checks against measurements follow, for r²SCAN+rVV10. The steepest slope of a uniform reversal's energy against its polarisation, on the route where it's least, against the coercive fields along c of (111) HfO2 films with Ce, Y or Zr: 7.7 times as large on 5 values (mark 50%). This missed our marks. Films switch by nuclei and moving walls."], "members": [{"member": "Hf0.5Zr0.5O2", "r²SCAN+rVV10": 30.4, "r²SCAN": 28.5, "PBEsol": 30.3, "LDA": 31.4, "HSE06": 27.5}, {"member": "HfO2", "note": "Its own record lists a doubt. The free path's top lies at 1.38 eV a cell in PET-MAD and 1.23 in r²SCAN+rVV10, where an atom has moved 0.61 Å from the path. So the search is a poor guide here, and it wasn't tested that this saddle still joins the two states.", "r²SCAN": 36.9, "PBEsol": 37.7, "LDA": 38.8, "HSE06": 34.9}, {"member": "ZrO2", "note": "Not every route had a reversed state to search towards.", "r²SCAN+rVV10": 23.9, "r²SCAN": 22.1, "PBEsol": 24.4, "LDA": 26.4, "HSE06": 22.1}, {"member": "Hf0.75Zr0.25O2", "r²SCAN+rVV10": 31.0, "r²SCAN": 29.6, "PBEsol": 31.3, "LDA": 31.8, "HSE06": 29.0}, {"member": "Hf0.25Zr0.75O2", "r²SCAN+rVV10": 27.6, "r²SCAN": 25.7, "PBEsol": 27.7, "LDA": 29.6, "HSE06": 25.1}]}, {"quantity": "the polarisation that reverses by the tetragonal structure, in μC/cm²", "methods_and_checks": ["DFT, from structures that the learned potential PET-MAD proposed. Each semilocal functional has its own relaxations, and any other method is a single point on those of r²SCAN+rVV10. The nearest checks against measurements follow, for r²SCAN+rVV10. The polarisation by the tetragonal route, against spontaneous ones inferred from Y-doped HfO2 films: 12% off on 3 values (mark 20%). This met our marks. That polarisation, against √3 times the remanent one of (111) HfO2 films with Ce, Y or Zr: 2.1 times as large on 5 values (mark 20%); the changes are 46% off; 2 of 2 go the right way. This missed our marks. A remanent value counts only the part of a film that is polar and switches."], "members": [{"member": "Hf0.5Zr0.5O2", "r²SCAN+rVV10": 43.1, "r²SCAN": 40.6, "PBEsol": 44.4, "LDA": 47.0}, {"member": "HfO2", "r²SCAN+rVV10": 44.5, "r²SCAN": 41.9, "PBEsol": 45.4, "LDA": 48.3}, {"member": "ZrO2", "note": "No value, as the reversed state relaxed to a structure nearer to the tetragonal phase."}, {"member": "Hf0.75Zr0.25O2", "r²SCAN+rVV10": 43.9, "r²SCAN": 41.4, "PBEsol": 45.0, "LDA": 47.9}, {"member": "Hf0.25Zr0.75O2", "note": "Its own record lists a doubt. In r²SCAN, the reversed state of the route by the tetragonal structure relaxed to a structure nearer to the tetragonal phase. In LDA, the reversed state of the route by the tetragonal structure relaxed to a structure nearer to the tetragonal phase.", "r²SCAN+rVV10": 39.3, "PBEsol": 42.7}], "agreement": {"margin": 0.3, "all methods": {"on_each_member's_sign": {"agree": 4, "disagree": 0}, "on_each_pair's_order": {"agree": 6, "disagree": 0}}, "PBEsol against r²SCAN+rVV10": {"on_each_member's_sign": {"agree": 4, "disagree": 0}, "on_each_pair's_order": {"agree": 6, "disagree": 0}, "mean_difference": 1.68, "mean_absolute_difference_as_percent_of_the_mean_size": 3.9, "mean_absolute_difference_in_changes_between_members_as_percent_of_their_mean_size": 47.0}, "r²SCAN against r²SCAN+rVV10": {"on_each_member's_sign": {"agree": 3, "disagree": 0}, "on_each_pair's_order": {"agree": 3, "disagree": 0}, "mean_difference": -2.53, "mean_absolute_difference_as_percent_of_the_mean_size": 5.8, "mean_absolute_difference_in_changes_between_members_as_percent_of_their_mean_size": 7.1}, "LDA against r²SCAN+rVV10": {"on_each_member's_sign": {"agree": 3, "disagree": 0}, "on_each_pair's_order": {"agree": 3, "disagree": 0}, "mean_difference": 3.9, "mean_absolute_difference_as_percent_of_the_mean_size": 8.9, "mean_absolute_difference_in_changes_between_members_as_percent_of_their_mean_size": 14.3}}}, {"quantity": "the polarisation that reverses across the cation planes, in μC/cm²", "methods_and_checks": ["DFT, from structures that the learned potential PET-MAD proposed. Each semilocal functional has its own relaxations, and any other method is a single point on those of r²SCAN+rVV10. The nearest checks against measurements follow, for r²SCAN+rVV10. The polarisation by the tetragonal route, against spontaneous ones inferred from Y-doped HfO2 films: 12% off on 3 values (mark 20%). This met our marks. That polarisation, against √3 times the remanent one of (111) HfO2 films with Ce, Y or Zr: 2.1 times as large on 5 values (mark 20%); the changes are 46% off; 2 of 2 go the right way. This missed our marks. A remanent value counts only the part of a film that is polar and switches."], "members": [{"member": "Hf0.5Zr0.5O2", "r²SCAN+rVV10": 72.8, "r²SCAN": 74.4, "PBEsol": 71.6, "LDA": 71.3}, {"member": "HfO2", "r²SCAN+rVV10": 72.4, "r²SCAN": 73.9, "PBEsol": 71.4, "LDA": 70.7}, {"member": "ZrO2", "r²SCAN+rVV10": 73.8, "r²SCAN": 75.2, "PBEsol": 72.2, "LDA": 72.3}, {"member": "Hf0.75Zr0.25O2", "r²SCAN+rVV10": 72.4, "r²SCAN": 74.0, "PBEsol": 71.4, "LDA": 70.9}, {"member": "Hf0.25Zr0.75O2", "r²SCAN+rVV10": 73.7, "r²SCAN": 75.1, "PBEsol": 72.1, "LDA": 72.1}], "agreement": {"margin": 0.3, "all methods": {"on_each_member's_sign": {"agree": 5, "disagree": 0}, "on_each_pair's_order": {"agree": 6, "disagree": 0, "too_close_to_tell": 4}}, "r²SCAN against r²SCAN+rVV10": {"on_each_member's_sign": {"agree": 5, "disagree": 0}, "on_each_pair's_order": {"agree": 8, "disagree": 0, "too_close_to_tell": 2}, "mean_difference": 1.5, "mean_absolute_difference_as_percent_of_the_mean_size": 2.1, "mean_absolute_difference_in_changes_between_members_as_percent_of_their_mean_size": 14.6}, "PBEsol against r²SCAN+rVV10": {"on_each_member's_sign": {"agree": 5, "disagree": 0}, "on_each_pair's_order": {"agree": 6, "disagree": 0, "too_close_to_tell": 4}, "mean_difference": -1.28, "mean_absolute_difference_as_percent_of_the_mean_size": 1.8, "mean_absolute_difference_in_changes_between_members_as_percent_of_their_mean_size": 43.9}, "LDA against r²SCAN+rVV10": {"on_each_member's_sign": {"agree": 5, "disagree": 0}, "on_each_pair's_order": {"agree": 8, "disagree": 0, "too_close_to_tell": 2}, "mean_difference": -1.56, "mean_absolute_difference_as_percent_of_the_mean_size": 2.1, "mean_absolute_difference_in_changes_between_members_as_percent_of_their_mean_size": 12.2}}}]}